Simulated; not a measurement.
{"formula": "K2LiVO4", "space_group": "Cmc2_1", "property": "effective masses", "method": {"name": "r²SCAN without spin–orbit coupling or phonons, as the bare bands' conductivity masses, averaged over each edge's carriers at 300 K", "program": "The DFT code and BoltzTraP2 26.3.1"}, "notes": ["A carrier's mass is the harmonic mean over directions.", "The distance to the next band is the least at one k-point, among the states within 0.1 eV of the edge.", "Coordinates of k are in the reciprocal axes of the conventional cell.", "The remaining notes are on the crystal's structure and ground state.", "In a chromate or an alkali metal's vanadate, the gap in r²SCAN can be too wide, as four were by 15 to 23% in our tests."], "caution": "Some of these results are doubtful; see the notes after them.", "structure": {"cell": {"a": 5.738, "b": 11.442, "c": 7.535}, "sites": [["K", "4a", 0, 0.0564, 0], ["K", "4a", 0, 0.4015, 0.1401], ["Li", "4a", 0, 0.1984, 0.4189], ["V", "4a", 0, 0.3157, 0.7032], ["O", "4a", 0, 0.1662, 0.6807], ["O", "4a", 0, 0.3665, 0.4898], ["O", "8b", 0.241, 0.3679, 0.8104]], "relaxed_in": "r²SCAN", "starting_structure": "a calculated one from the Open Quantum Materials Database"}, "values": {"electron_mass_mₑ": 11, "electron_masses_by_direction_mₑ": {"along c": 5.7, "along a": 15, "along b": 36}, "electron_density_of_states_mass_mₑ": 13, "effective_density_of_conduction_states_at_300_K_per_cm3": 1.2e+21, "conduction_bottom_at": "zone-boundary point k = (0.5, 0.5, 0)", "distance_to_the_next_conduction_band_eV": 0.02, "hole_mass_mₑ": 4.0, "hole_masses_by_direction_mₑ": {"along a": 2.0, "along c": 5.4, "along b": 16}, "hole_density_of_states_mass_mₑ": 4.6, "effective_density_of_valence_states_at_300_K_per_cm3": 2.5e+20, "valence_top_at": "zone-boundary point k = (0, 1, 0)", "distance_to_the_next_valence_band_eV": 0.0}, "ground_state": {"method": "r²SCAN", "program": "dft", "energy_above_hull_meV_per_atom": 10, "magnetic_order": "none"}, "notes_on_the_results": {"notes": ["The remaining notes are on the crystal's structure and ground state.", "The crystal lies 10 meV per atom above another structure of this formula, a measured one (COD 1540260) in space group C2/m."], "on_the_method": {"known_error": "We have no test on bands as narrow as its electrons' and holes', whose masses depend strongly on the functional, and whose real carriers often hop as small polarons."}}, "run_times": {"this_property": ["r²SCAN single point with band energies, 4 runs (16 atoms, 45 k-points): from 8 s (bands at 51 k-points) to 52 s (bands at 320 k-points) on 16 vCPUs, summing to 2.2 min.", "r²SCAN single point with band energies (16 atoms, 45 k-points, bands at 46 k-points): 30 s on 4 vCPUs (Intel Xeon).", "BoltzTraP2, band interpolation and Boltzmann transport (16 atoms, 10 bands, 322 irreducible k-points): 6 s on 4 vCPUs (Intel Xeon).", "Together these used 37 vCPU-minutes."]}}